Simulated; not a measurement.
{"formula": "WO3", "space_group": "Pbcm", "property": "Seebeck coefficient against doping and temperature", "of": {"carriers": "holes"}, "method": {"name": "Boltzmann equation at a constant relaxation time, on HSE06's bands with spin–orbit coupling, as our own script fitted them to its levels and r²SCAN's", "program": "The DFT code and BoltzTraP2 26.3.1", "known_error": "In our only tests with gaps over 1 eV in r²SCAN, on three oxides and TiCoSb, whose gaps reach 2.2 eV, it fell short of all 14 measured coefficients, typically by a third."}, "notes": ["BoltzTraP2 interpolated the bands from 278 k-points that symmetry leaves distinct, and misses further points near the edges by about 1 meV.", "Each mass is that of one parabolic band with as many holes and the same conductivity or Seebeck coefficient.", "While one sign of carrier conducts, the coefficient depends on how the relaxation time changes with energy, and not on its length. The second set of values has scattering in proportion to the density of states, which in doped crystals missed measurements by more, nearly always falling short, and sometimes had the wrong sign.", "Doping only moves the Fermi level in the static crystal's bands, which is crude at 10²¹ per cm³. Phonon drag and polarons are left out, and whether the crystal can be so doped or so heated isn't calculated.", "The remaining notes are on the crystal's structure and ground state.", "The gap in r²SCAN is typically 20 to 30% too narrow, by our tests."], "caution": "Some of these results are doubtful; see the notes after them.", "structure": {"cell": {"a": 3.907, "b": 7.673, "c": 7.45}, "sites": [["W", "4d", 0.0608, 0.0298, 0.25], ["O", "4a", 0, 0, 0], ["O", "4d", 0.0076, 0.2598, 0.25], ["O", "4d", 0.4906, 0.5132, 0.25]], "relaxed_in": "r²SCAN", "starting_structure": "a calculated one from the Materials Project"}, "values": {"net_doping_per_cm3": [1e+18, 1e+19, 1e+20, 1e+21], "seebeck_coefficient_microvolt_per_K": {"300 K": [660, 462, 264, 90], "600 K": [741, 543, 346, 162], "900 K": [794, 595, 398, 208]}, "seebeck_coefficient_with_scattering_by_density_of_states_microvolt_per_K": {"300 K": [643, 445, 247, 53], "600 K": [702, 503, 305, 115], "900 K": [745, 546, 348, 158]}, "seebeck_coefficient_by_axis_microvolt_per_K": {"a": {"300 K": [1036, 839, 634, 311], "600 K": [941, 742, 539, 297], "900 K": [926, 727, 527, 310]}, "b": {"300 K": [656, 458, 260, 75], "600 K": [722, 524, 326, 138], "900 K": [772, 574, 376, 187]}, "c": {"300 K": [661, 463, 266, 93], "600 K": [741, 542, 345, 159], "900 K": [782, 584, 386, 192]}}, "conductivity_over_relaxation_time_1e18_per_ohm_m_s": {"300 K": [0.019, 0.19, 1.9, 18], "600 K": [0.018, 0.18, 1.8, 17], "900 K": [0.017, 0.17, 1.7, 16]}, "conductivity_over_relaxation_time_by_axis_1e18_per_ohm_m_s": {"a": {"300 K": [0.0003, 0.003, 0.035, 1.9], "600 K": [0.0028, 0.029, 0.3, 5.1], "900 K": [0.0058, 0.059, 0.6, 7.6]}, "b": {"300 K": [0.033, 0.33, 3.3, 30], "600 K": [0.029, 0.29, 2.9, 26], "900 K": [0.025, 0.25, 2.5, 23]}, "c": {"300 K": [0.022, 0.22, 2.2, 22], "600 K": [0.021, 0.21, 2.1, 21], "900 K": [0.02, 0.2, 2.0, 19]}}, "fermi_level_below_the_valence_band_top_eV": {"300 K": [-0.14, -0.08, -0.02, 0.09], "600 K": [-0.33, -0.21, -0.09, 0.06], "900 K": [-0.54, -0.36, -0.18, 0.03]}, "conductivity_mass_in_electron_masses": {"300 K": [1.5, 1.5, 1.5, 1.6], "600 K": [1.6, 1.6, 1.6, 1.6], "900 K": [1.7, 1.7, 1.7, 1.7]}, "seebeck_mass_in_electron_masses": {"300 K": [3.6, 3.6, 3.5, 3.2], "600 K": [3.4, 3.4, 3.4, 3.4], "900 K": [3.4, 3.4, 3.4, 3.4]}, "highest_power_factor_over_relaxation_time_1e10_W_per_m_K2_s": {"300 K": 16, "600 K": 45, "900 K": 71}, "doping_at_that_power_factor_per_cm3": {"300 K": 3e+20, "600 K": 1e+21, "900 K": 1e+21}, "seebeck_coefficient_at_that_power_factor_microvolt_per_K": {"300 K": 162, "600 K": 162, "900 K": 208}, "gap_of_these_bands_eV": 2.48}, "ground_state": {"method": "r²SCAN", "program": "dft", "energy_above_hull_meV_per_atom": 0, "magnetic_order": "none"}, "notes_on_the_results": {"notes": ["The bands are r²SCAN's, corrected by a fit to HSE06's own levels at 42 k-points. Near the edges the fit misses a point that is left out of it by about 1 meV, on average.", "The bands have a gap of 2.48 eV, against a gap of 1.61 eV in r²SCAN with spin–orbit coupling.", "Within 0.3 eV of their top, the valence bands have maxima at the zone-boundary point k = (0.5, 0, 0) (one valley), at the zone-boundary point k = (0.5, 0, 0) (one valley, 0.12 eV lower), at the zone-boundary point k = (0.5, 0, 0) (one valley, 0.14 eV lower), at the zone-boundary point k = (0.5, 0, 0) (one valley, 0.27 eV lower) and further off at other points. Here k is in the reciprocal axes of the conventional cell. Valleys with a barrier of under 15 meV between them count as one.", "The values without an axis are for grains of all orientations side by side. It can conduct under 5% as well along a as it does at best, so the coefficient there is of little use.", "The highest power factor is sought among the dopings of 10¹⁷ to 10²¹ per cm³ that give the coefficient the carriers' own sign, and leave the Fermi level within 0.5 eV of the gap. At 600 and 900 K it is still rising at one of those limits."]}, "run_times": {"this_property": ["r²SCAN+SOC single point with band energies, 5 runs (16 atoms, 54 k-points): from 10 s (bands at 12 k-points) to 31 s (bands at 116 k-points) on 16 vCPUs (AMD EPYC), summing to 1.8 min.", "Gaussian-process model of a hybrid's correction to the bands, 3 runs: 1 to 2 s each on 4 vCPUs (AMD EPYC), summing to 5 s.", "HSE06+SOC single point with band energies, 4 runs (16 atoms, 45 k-points, light settings): from 66 s (bands at 9 k-points) to 85 s (bands at 6 k-points) on 32 vCPUs, summing to 5.0 min.", "BoltzTraP2, band interpolation and Boltzmann transport (16 atoms, 17 bands, 278 irreducible k-points): 9 s on 4 vCPUs (AMD EPYC).", "BoltzTraP2, band interpolation and search for valleys (16 atoms, 17 bands, 278 irreducible k-points): 4 s on 4 vCPUs (AMD EPYC).", "Together these used 3.2 vCPU-hours."]}}